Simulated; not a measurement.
{"formula": "LaCrTeO6", "space_group": "P-31c", "property": "infrared spectrum", "method": {"name": "r²SCAN+U (U = 1 eV on Cr), from the harmonic vibrations at Γ and the Born charges, with those charges from Berry phases, and with the electronic permittivity in HSE06", "program": "dft", "known_error": "In our tests of r²SCAN on 200 measured infrared and Raman lines of 41 crystals, half of the frequencies were within 1.6% and nine in ten within 7%, soft ones worst, but no intensity was compared with a measurement; none of those tests was on a magnet."}, "notes": ["By symmetry, the optical modes are 3A1g + 8Eg, seen in Raman spectra alone; 5A2u + 9Eu, seen in infrared spectra alone; and 4A1u + 5A2g, seen in neither.", "The magnetic order has less symmetry than the atoms, and the modes are averaged over its domains, so any splitting that it causes is left out.", "The lines are at their harmonic, transverse frequencies. Stability away from Γ wasn't calculated. Intensities are areas, averaged over directions and for a mole of the formula as it's written. A relative one has the largest as 100, and is null where symmetry forbids the line. Brackets give the direction of the field that is absorbed. Only the main shares of the kinetic energy are given. A line with no motion named may still stretch bonds.", "The values leave out spin–orbit coupling.", "The remaining notes are on the crystal's structure and ground state.", "In our tests on oxides, the gap in r²SCAN with a U missed measured ones by 0.5 eV on average, and was about as often too wide as too narrow.", "r²SCAN+U can choose the wrong magnetic order, or give one to a crystal that really has none."], "caution": "Some of these results are doubtful; see the notes after them.", "values": {"infrared_active_lines": 14, "strongest_line_cm-1": 459, "its_intensity_km_per_mol": 2425, "total_intensity_km_per_mol": 6840, "highest_polar_longitudinal_frequency_cm-1": 736, "lines": [{"frequency_cm-1": 86, "symmetry": "Eg", "relative_intensity": null, "raman_active": true, "kinetic_energy": "Te 46%, O 35%, Cr 19%"}, {"frequency_cm-1": 95, "symmetry": "Eu (⊥ c)", "relative_intensity": 0, "raman_active": false, "kinetic_energy": "La 99%"}, {"frequency_cm-1": 122, "symmetry": "Eu (⊥ c)", "relative_intensity": 16, "raman_active": false, "kinetic_energy": "La 65%"}, {"frequency_cm-1": 129, "symmetry": "A2g", "relative_intensity": null, "raman_active": false, "kinetic_energy": "Te 49%, O 38%"}, {"frequency_cm-1": 134, "symmetry": "A2u (∥ c)", "relative_intensity": 10, "raman_active": false, "kinetic_energy": "La 53%, O 38%"}, {"frequency_cm-1": 187, "symmetry": "A1u", "relative_intensity": null, "raman_active": false, "kinetic_energy": "La 97%"}, {"frequency_cm-1": 208, "symmetry": "Eu (⊥ c)", "relative_intensity": 1, "raman_active": false, "kinetic_energy": "O 98%"}, {"frequency_cm-1": 219, "symmetry": "A2u (∥ c)", "relative_intensity": 1, "raman_active": false, "kinetic_energy": "Cr 54%, Te 34%"}, {"frequency_cm-1": 220, "symmetry": "A2g", "relative_intensity": null, "raman_active": false, "kinetic_energy": "Cr 62%, Te 28%"}, {"frequency_cm-1": 234, "symmetry": "Eg", "relative_intensity": null, "raman_active": true, "kinetic_energy": "O 97%"}, {"frequency_cm-1": 270, "symmetry": "A2u (∥ c)", "relative_intensity": 7, "raman_active": false, "kinetic_energy": "O 74%"}, {"frequency_cm-1": 298, "symmetry": "A2g", "relative_intensity": null, "raman_active": false, "kinetic_energy": "O 84%"}, {"frequency_cm-1": 316, "symmetry": "A1u", "relative_intensity": null, "raman_active": false, "kinetic_energy": "O 99%"}, {"frequency_cm-1": 324, "symmetry": "Eu (⊥ c)", "relative_intensity": 20, "raman_active": false, "kinetic_energy": "O 84%"}, {"frequency_cm-1": 335, "symmetry": "Eg", "relative_intensity": null, "raman_active": true, "kinetic_energy": "O 82%, Te 17%"}, {"frequency_cm-1": 341, "symmetry": "A1g", "relative_intensity": null, "raman_active": true, "kinetic_energy": "O 100%"}, {"frequency_cm-1": 371, "symmetry": "Eu (⊥ c)", "relative_intensity": 0, "raman_active": false, "kinetic_energy": "Cr 58%, Te 30%"}, {"frequency_cm-1": 375, "symmetry": "Eg", "relative_intensity": null, "raman_active": true, "kinetic_energy": "Cr 63%, Te 24%"}, {"frequency_cm-1": 459, "symmetry": "Eu (⊥ c)", "relative_intensity": 100, "raman_active": false, "kinetic_energy": "O 80%, Cr 17%", "motion": "stretches Cr–O"}, {"frequency_cm-1": 468, "symmetry": "Eg", "relative_intensity": null, "raman_active": true, "kinetic_energy": "O 85%", "motion": "stretches Cr–O"}, {"frequency_cm-1": 494, "symmetry": "Eu (⊥ c)", "relative_intensity": 30, "raman_active": false, "kinetic_energy": "O 95%", "motion": "stretches Cr–O"}, {"frequency_cm-1": 498, "symmetry": "Eg", "relative_intensity": null, "raman_active": true, "kinetic_energy": "O 95%", "motion": "stretches Cr–O"}, {"frequency_cm-1": 529, "symmetry": "A2u (∥ c)", "relative_intensity": 27, "raman_active": false, "kinetic_energy": "O 70%, Cr 26%", "motion": "stretches Cr–O"}, {"frequency_cm-1": 553, "symmetry": "A2g", "relative_intensity": null, "raman_active": false, "kinetic_energy": "O 89%", "motion": "stretches Cr–O"}, {"frequency_cm-1": 563, "symmetry": "Eu (⊥ c)", "relative_intensity": 13, "raman_active": false, "kinetic_energy": "O 99%", "motion": "stretches Te–O"}, {"frequency_cm-1": 581, "symmetry": "Eg", "relative_intensity": null, "raman_active": true, "kinetic_energy": "O 98%", "motion": "stretches Te–O"}, {"frequency_cm-1": 590, "symmetry": "A1g", "relative_intensity": null, "raman_active": true, "kinetic_energy": "O 100%", "motion": "stretches Cr–O"}, {"frequency_cm-1": 593, "symmetry": "A1u", "relative_intensity": null, "raman_active": false, "kinetic_energy": "O 99%", "motion": "stretches Cr–O"}, {"frequency_cm-1": 604, "symmetry": "A2u (∥ c)", "relative_intensity": 36, "raman_active": false, "kinetic_energy": "O 84%", "motion": "stretches Te–O"}, {"frequency_cm-1": 652, "symmetry": "Eu (⊥ c)", "relative_intensity": 19, "raman_active": false, "kinetic_energy": "O 94%", "motion": "stretches Te–O"}, {"frequency_cm-1": 663, "symmetry": "Eg", "relative_intensity": null, "raman_active": true, "kinetic_energy": "O 94%", "motion": "stretches Te–O"}, {"frequency_cm-1": 704, "symmetry": "A1u", "relative_intensity": null, "raman_active": false, "kinetic_energy": "O 99%", "motion": "stretches Te–O"}, {"frequency_cm-1": 706, "symmetry": "A1g", "relative_intensity": null, "raman_active": true, "kinetic_energy": "O 100%", "motion": "stretches Te–O"}, {"frequency_cm-1": 728, "symmetry": "A2g", "relative_intensity": null, "raman_active": false, "kinetic_energy": "O 79%", "motion": "stretches Te–O"}]}, "structure": {"cell": {"a": 5.173, "c": 10.421}, "sites": [["La", "2b", 0, 0, 0], ["Cr", "2c", "1/3", "2/3", 0.25], ["Te", "2d", "2/3", "1/3", 0.25], ["O", "12i", 0.0089, 0.3757, 0.6462]], "relaxed_in": "r²SCAN+U (U = 1 eV on Cr)", "starting_structure": "a calculated one from the Materials Project"}, "ground_state": {"method": "r²SCAN+U", "program": "dft", "energy_above_hull_meV_per_atom": 0, "magnetic_order": "antiferromagnetic"}, "notes_on_the_results": {"notes": ["The field's k-mesh was a little too coarse. So HSE06's response is corrected by half of the change that PBEsol+U shows from that mesh to a converged one, since HSE06's electronic permittivity changed by about that share in our tests. Uncorrected, the mean electronic permittivity is 3.74. In our tests HSE06's electronic permittivity was 5% below the measured one in MnO, and 7 to 25% below PBEsol+U's in four oxides.", "The Born charges, as means over directions and each element's atoms, are 4.54 for La, 2.90 for Cr, 5.06 for Te and −2.08 for O."]}, "run_times": {"this_property": ["r²SCAN+U finite-difference Γ-point phonons with their ground state (36 atoms, 24 k-points, spin-polarised): 59 min on 16 vCPUs (AMD EPYC).", "r²SCAN+U single point with Berry-phase polarisation, 55 runs (36 atoms, 45 k-points, spin-polarised): 2.4 to 5.2 min each on 16 vCPUs (AMD EPYC), summing to 3.8 h.", "HSE06 single point (36 atoms, 9 k-points, spin-polarised): 6.0 min on 16 vCPUs (AMD EPYC).", "HSE06 DFPT permittivity and Born charges with their ground state (36 atoms, 9 k-points, spin-polarised): 25 min on 32 vCPUs (AMD EPYC).", "PBEsol+U single point, 2 runs (36 atoms, spin-polarised): 15 s (24 k-points) and 58 s (96 k-points) on 16 vCPUs (AMD EPYC).", "PBEsol+U single point with band energies, 2 runs (36 atoms, 96 k-points, spin-polarised): 56 s (bands at 14 k-points) and 89 s (bands at 110 k-points) on 16 vCPUs (AMD EPYC).", "PBEsol+U DFPT permittivity and Born charges with their ground state (36 atoms, 9 k-points, spin-polarised): 2.9 min on 16 vCPUs (AMD EPYC).", "PBEsol+U DFPT permittivity and Born charges with their ground state (36 atoms, 40 k-points, 80-point k-mesh for the field's response in a reduced basis, spin-polarised): 9.3 min on 32 vCPUs (AMD EPYC).", "Together these used 98 vCPU-hours."]}}